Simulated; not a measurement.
{"formula": "K3B6O10Cl", "space_group": "R3m", "property": "piezoelectric response", "method": {"name": "r²SCAN, from the Berry phases and stresses of strained cells, the Born charges and the vibrations at Γ, at 0 K", "program": "dft", "known_error": "In our tests of r²SCAN on three crystals like wurtzite, d₃₃ was 2 to 20% from the measured one, and a soft crystal's coefficients, or those whose electrons' and atoms' parts largely cancel, can be much further off."}, "notes": ["The coefficients are the independent ones of one domain, in Voigt's notation, with x along a and y in the plane of a and b. e is for a held strain, and d for a free crystal. Both change sign in the inverted crystal.", "The remaining notes are on the crystal's structure and ground state.", "The gap in r²SCAN is typically 20 to 30% too narrow, by our tests."], "values": {"largest_longitudinal_e_C_per_m2": 0.31, "largest_longitudinal_d_pC_per_N": 8.5, "largest_shear_d_pC_per_N": 9.4, "size_of_hydrostatic_d_pC_per_N": 3.4, "largest_longitudinal_g_mV_m_per_N": 173, "largest_thickness_coupling_k2_percent": 3.3, "largest_shear_thickness_coupling_k2_percent": 3.6, "largest_clamped_film_e31f_C_per_m2": 0.3, "largest_harvesting_figure_GPa": 1.9, "e_C_per_m2": {"e15": -0.08, "e22": -0.02, "e31": -0.07, "e33": 0.31}, "d_pC_per_N": {"d15": -2.5, "d22": -0.6, "d31": -2.6, "d33": 8.5}, "elastic_constants_GPa": {"C11": 132, "C12": 27.4, "C13": 40.3, "C33": 60.6, "C44": 41.9, "C14": 18.4}}, "structure": {"cell": {"a": 10.073, "c": 8.86}, "sites": [["K", "9b", 0.1538, 0.8462, 0], ["B", "9b", 0.1506, 0.8494, 0.5538], ["B", "9b", 0.246, 0.754, 0.3354], ["O", "3a", 0, 0, 0.6601], ["O", "9b", 0.2228, 0.7772, 0.4925], ["O", "18c", 0.0994, 0.4319, 0.257], ["Cl", "3a", 0, 0, 0.2098]], "relaxed_in": "r²SCAN", "starting_structure": "a measured one from the Crystallography Open Database"}, "ground_state": {"method": "r²SCAN", "program": "dft", "energy_above_hull_meV_per_atom": 0, "magnetic_order": "none"}, "notes_on_the_results": {"notes": ["The longitudinal e is largest in size along c, at +0.31 C/m². Of that, −0.17 comes from the electrons with the atoms held, and +0.48 from the atoms' shifts.", "A plate's most nearly longitudinal thickness vibration has a coupling k² of up to 3.3%, with the plate's normal along c. Along it, the static permittivity with the cell held is 5.2, and the stiffness against stretching is 61 GPa. A shear thickness vibration's k² is up to 3.6%, with the normal along (x, y, z) = (0.00, 0.46, 0.89). Its motion is along (x, y, z) = (0.00, 0.77, −0.63), with an e of 0.19 C/m² in size and a stiffness at zero field of 21.2 GPa. The static permittivity along that normal is 5.3.", "In a film that its substrate holds in the plane, the transverse coefficient e₃₁,f, which is the charge on its faces for a stretch in the plane, is up to 0.30 C/m² in size, with the film's normal along (x, y, z) = (0.00, −0.25, 0.97). With that normal, e₃₁,f is −0.30 C/m² for a stretch along (x, y, z) = (1.00, 0.00, 0.00), against −0.19 for one across that. Of the −0.30, +0.14 comes from the electrons with the atoms held, and −0.44 from the atoms' shifts, to which the vibration at 960 cm⁻¹ (73% B and 27% O, by kinetic energy) gives −0.27. The harvesting figure e₃₁,f²/ε is up to 1.9 GPa, with the normal along (x, y, z) = (0.00, −0.24, 0.97), where the film's relative permittivity is 5.5.", "In size, the largest longitudinal d is 8.5 pC/N, along c. The largest voltage coefficient g of a plate with electrodes on its faces, which is d over the free crystal's permittivity, both along its normal, is 173 mV m/N, along c. The largest shear coefficient of any cut is 9.4 pC/N in size, with the field along (x, y, z) = (0.00, 0.56, 0.83), and the shear in a plane that contains the field. The hydrostatic coefficient, which is the polarisation that an equal pressure on all sides gives, is 3.4 pC/N in size. For a field along the polar axis, in whichever sense gives the larger result, the least of the three principal strain coefficients is −2.6 pC/N."]}, "run_times": {"this_property": ["r²SCAN DFPT Γ-point phonons, permittivity and Born charges with their ground state (20 atoms, 54 k-points, further k-points of its own for the field's response): 49 s on 16 vCPUs (AMD EPYC).", "r²SCAN single point with Berry-phase polarisation, 5 runs (20 atoms, 4×4×4 k-mesh): 15 to 21 s each on 4 vCPUs (AMD EPYC), summing to 94 s.", "Together these used 19 vCPU-minutes."]}}